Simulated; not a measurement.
{"formula": "CaMnFeP2", "space_group": "I-4m2", "property": "relaxed structure and formation energy", "method": {"name": "r²SCAN", "program": "dft", "known_error": "On magnetic metals in our tests, it missed measured formation enthalpies by 0.08 eV per atom and volumes by 2% on average. Its competing phases and elements may have used one too. Put on one zero, their energies agreed within 0.13 meV per atom in nine of ten, but about one magnetic run in fifty ended in another state."}, "notes": ["A learned potential took the relaxation's first steps, and DFT finished it. No distortion of lower symmetry was looked for, except any that an order of spins or orbitals brings, so the crystal may be unstable against one.", "The hull is built from a list of measured and predicted phases of these elements, in the same method. Most of those were relaxed by a learned potential and then loosely by DFT, which in a few left the potential's cell as it was.", "In our tests the cohesive energies of 22 transition metals missed by 0.4 eV per atom on average, and a compound carries its elements' errors in proportion.", "The states at the Fermi level are averaged over about 0.1 eV.", "Our list of phases has no other structure of this formula, so none was compared.", "r²SCAN puts the magnetic metals Cr, Fe and Co too low in energy beside many of their compounds, so one that has been made can seem unstable, most of all where that element is among its competing phases. In our tests, the formation energies of CoSb, Co₂P, Zr₂Co, HfCo₂, FeGe, FeSi and Cr₃Si lay about 0.1 to 0.2 eV per atom above measured ones, but those of Pt's alloys with Cr or Fe (CrPt₃, FePt, FePt₃ and Fe₃Pt) lay about as far below.", "r²SCAN can give a metal moments that are too large, or that the real one lacks, and can choose the wrong order."], "caution": "Some of these results are doubtful; see the notes after them.", "values": {"formation_energy_eV_per_atom": -0.789, "energy_above_hull_meV_per_atom": 84, "cohesive_energy_eV_per_atom": 4.14, "band_gap_eV": 0.0, "states_at_fermi_level_per_eV_per_atom": 0.28, "unenhanced_sommerfeld_coefficient_mJ_per_K2_per_mol_of_atoms": 0.65, "density_g_per_cm3": 4.22, "volume_Å3_per_atom": 16.76, "magnetic_order": "ferrimagnetic", "kind_of_order_is_decided_in_this_method": false, "net_moment_μB_per_formula_unit": 0.98, "dimensions_of_bonding": 3, "is_polar": false, "nearest_neighbours_Å": {"Fe–P": 2.32, "Mn–P": 2.32, "Ca–P": 3.13}, "neighbours": {"Ca": "8 P at 3.13 Å [distorted CaP₈ cube]", "Mn": "4 P at 2.32 Å and 4 Fe at 2.74 Å [MnP₄ tetrahedron, angles 107 to 114°]", "Fe": "4 P at 2.32 Å and 4 Mn at 2.74 Å [FeP₄ tetrahedron, angles 107 to 114°]", "P": "2 Mn at 2.32 Å, 2 Fe at 2.32 Å and 4 Ca at 3.13 Å"}, "shortest_distances_of_other_pairs_Å": {"Ca–Mn": 3.4, "Ca–Fe": 3.4, "Ca–Ca": 3.87, "Mn–Mn": 3.87, "Fe–Fe": 3.87}, "lowest_mixture_of_other_formulas": [{"formula": "CaFe2P2", "space_group": "I4/mmm", "share_of_atoms": 0.5, "formation_energy_eV_per_atom": -0.757, "structure_is_from": "the Materials Project"}, {"formula": "CaMn2P2", "space_group": "P-3m1", "share_of_atoms": 0.5, "formation_energy_eV_per_atom": -0.989, "structure_is_from": "the Materials Project"}], "energy_above_that_mixture_meV_per_atom": 84}, "structure": {"cell": {"a": 3.873, "c": 11.173}, "sites": [["Ca", "2a", 0, 0, 0], ["Mn", "2c", 0, 0.5, 0.25], ["Fe", "2d", 0, 0.5, 0.75], ["P", "4e", 0, 0, 0.3636]], "relaxed_in": "r²SCAN", "before_relaxation": {"source": "a calculated one from the Open Quantum Materials Database", "space_group": "I-4m2", "cell": {"a": 3.855, "c": 9.817}, "sites": [["Ca", "2a", 0, 0, 0], ["Mn", "2c", 0, 0.5, 0.25], ["Fe", "2d", 0, 0.5, 0.75], ["P", "4e", 0, 0, 0.3609]]}}, "notes_on_the_results": {"notes": ["Through its 8 P, Ca shares faces with 4 Ca, edges with 4 Ca, 4 Mn and 4 Fe, and corners with 8 Mn and 8 Fe. Through its 4 P, Mn shares edges with 4 Ca and 4 Fe, and corners with 8 Ca and 4 Mn (Mn–P–Mn 114°). Through its 4 P, Fe shares edges with 4 Ca and 4 Mn, and corners with 8 Ca and 4 Fe (Fe–P–Fe 114°).", "The formation energy is relative to fcc Ca, antiferromagnetic δ-Mn (lower in r²SCAN than its usual form), ferromagnetic bcc Fe and black P (measured enthalpies usually start from red P or else from white P, which lies higher).", "The magnetic order is undecided, since the lowest states are too close to rank with confidence.", "Its electrons could fill whole bands, but these overlap the next by at least 0.90 eV."]}, "run_times": {"relaxation_and_ground_state": ["The learned potential PET-OMat, first guess at the structure, which DFT may not use (5 atoms): 7 s on 4 vCPUs (Intel Xeon).", "r²SCAN single point, 3 runs (spin-polarised): from 67 s (5 atoms, 147 k-points) to 6.0 min (10 atoms, 288 k-points, light settings) on 4 vCPUs (AMD EPYC), summing to 8.8 min.", "r²SCAN relaxation, 2 runs (5 atoms, 512 k-points, spin-polarised): 15 s (2 steps) and 35 s (9 steps) on 4 vCPUs (AMD EPYC).", "r²SCAN relaxation, 4 runs (10 atoms, spin-polarised): from 18 s (225 k-points, 4 steps) to 31 s (240 k-points, 8 steps) on 16 vCPUs (AMD EPYC), summing to 98 s.", "r²SCAN single point, 17 runs (spin-polarised): from 11 s (5 atoms, 576 k-points, light settings) to 51 s (10 atoms, 288 k-points, light settings) on 4 vCPUs (AMD EPYC), summing to 5.9 min.", "r²SCAN single point, 6 runs (spin-polarised): from 10 s (10 atoms, 288 k-points, light settings) to 35 s (10 atoms, 588 k-points) on 16 vCPUs, summing to 2.4 min.", "r²SCAN single point with band energies (5 atoms, 1,176 k-points, bands at 210 k-points, spin-polarised): 20 s on 16 vCPUs (Intel Xeon).", "Together these used 2.2 vCPU-hours."]}}